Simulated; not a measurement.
{"series": "A molecule breaks one of a surface atom's bonds (the etchant: X₂; the proton's relay: none; the surface: Si(100)-(2×1), with one X on each dimer atom; the site: 1; the bond: to *Ge (a back bond); the atom's end groups: X₂; the atom's bonds to the solid: 2; the earlier steps: 1 × X₂; the atom's replaced neighbours: 1 Ge)", "what_changes": "the halogen X", "about": "These values are gathered from the members' own records, and the series may have further members that aren't given here. A pair of members is compared in the methods that have both. The methods disagree on it if two put it in opposite orders, each by more than any stated margin, and it's otherwise too close to tell if one is within that margin. Signs are counted likewise. A percentage is null where the mean size is within the margin. Agreement between methods doesn't show that they're right.", "quantities": [{"quantity": "the adsorption energy, in eV", "methods_and_checks": [{"for": ["F"], "about": "Plane-wave PAW DFT on slabs in the DFT code, with no zero-point terms. A learned potential proposed the structures, r²SCAN+rVV10 converged them, and any other method is a single point on those. Where 17 saddles from the same search were set against experiments, mostly for small molecules on silicon and metals, r²SCAN+rVV10's energy from the gas was off by 0.38 eV on average (70% of their mean size), and too low in 16. Against seven measured activation energies of eliminations from silanes, halodisilanes and germanes in the gas, r²SCAN+rVV10 with zero-point terms was off by 0.18 eV on average (8%), and missed our mark on the changes between like reactions (0.28 eV off, or about 100% of their mean size). On those molecules ωB97M-V (7%) and CCSD(T) (5%) met our marks. The highest step of one atom's removal didn't predict the measured activation energies of eight whole etches of Si and SiO₂, and missed our mark. Three of those, all by halogens or their atoms, had a stage for which no path to a stable product was found, and the other five were off by 0.8 eV on average (about 80%). RPBE has no dispersion term, so can put a state that dispersion binds, as it does a large adsorbed molecule, far too high. The methods' agreement is therefore also counted without it."}, {"for": ["Cl"], "about": "Plane-wave PAW DFT on slabs in the DFT code, with no zero-point terms. A learned potential proposed the structures, r²SCAN+rVV10 converged them, and any other method is a single point on those. Where 17 saddles from the same search were set against experiments, mostly for small molecules on silicon and metals, r²SCAN+rVV10's energy from the gas was off by 0.38 eV on average (70% of their mean size), and too low in 16. Against seven measured activation energies of eliminations from silanes, halodisilanes and germanes in the gas, r²SCAN+rVV10 with zero-point terms was off by 0.18 eV on average (8%), and missed our mark on the changes between like reactions (0.28 eV off, or about 100% of their mean size). On those molecules ωB97M-V (7%) and CCSD(T) (5%) met our marks. The highest step of one atom's removal didn't predict the measured activation energies of eight whole etches of Si and SiO₂, and missed our mark. Three of those, all by halogens or their atoms, had a stage for which no path to a stable product was found, and the other five were off by 0.8 eV on average (about 80%). RPBE has no dispersion term, so can put a state that dispersion binds, as it does a large adsorbed molecule, far too high. The methods' agreement is therefore also counted without it. A value “on a cluster” is a hybrid's on the slab, corrected to the named method on a cluster that is cut from it, and so isn't independent of that hybrid's."}], "members": [{"member": "F", "note": "Its own record lists a doubt. A search for the etchant's first reaction there has a record of its own. In its product one of the etchant's halogens bridges two atoms.", "r²SCAN+rVV10": -0.19, "HSE06-D3(BJ)": -0.04, "rev-vdW-DF2": -0.11, "RPBE": 0.16}, {"member": "Cl", "note": "Its own record lists a doubt. Its layer is crowded, and the value includes that strain or its relief.", "r²SCAN+rVV10": -0.22, "CCSD(T) on a cluster": -0.18, "HSE06-D3(BJ)": -0.2, "rev-vdW-DF2": -0.21, "RPBE": 0.11, "ωB97M-V": -0.17}], "agreement": {"margin": 0.03, "all methods but RPBE and CCSD(T) on a cluster": {"on_each_member's_sign": {"agree": 2, "disagree": 0}, "on_each_pair's_order": {"agree": 0, "disagree": 0, "too_close_to_tell": 1}}, "all methods": {"on_each_member's_sign": {"agree": 0, "disagree": 2}, "on_each_pair's_order": {"agree": 0, "disagree": 0, "too_close_to_tell": 1}}, "HSE06-D3(BJ) against r²SCAN+rVV10": {"on_each_member's_sign": {"agree": 2, "disagree": 0}, "on_each_pair's_order": {"agree": 0, "disagree": 0, "too_close_to_tell": 1}, "mean_difference": 0.085, "mean_absolute_difference_as_percent_of_the_mean_size": 41.5, "mean_absolute_difference_in_changes_between_members_as_percent_of_their_mean_size": null}, "rev-vdW-DF2 against r²SCAN+rVV10": {"on_each_member's_sign": {"agree": 2, "disagree": 0}, "on_each_pair's_order": {"agree": 0, "disagree": 0, "too_close_to_tell": 1}, "mean_difference": 0.045, "mean_absolute_difference_as_percent_of_the_mean_size": 22.0, "mean_absolute_difference_in_changes_between_members_as_percent_of_their_mean_size": null}, "RPBE against r²SCAN+rVV10": {"on_each_member's_sign": {"agree": 0, "disagree": 2}, "on_each_pair's_order": {"agree": 0, "disagree": 0, "too_close_to_tell": 1}, "mean_difference": 0.34, "mean_absolute_difference_as_percent_of_the_mean_size": 165.9, "mean_absolute_difference_in_changes_between_members_as_percent_of_their_mean_size": null}}}, {"quantity": "the reaction energy, in eV", "methods_and_checks": [{"for": ["F"], "about": "Plane-wave PAW DFT on slabs in the DFT code, with no zero-point terms. A learned potential proposed the structures, r²SCAN+rVV10 converged them, and any other method is a single point on those. Where 17 saddles from the same search were set against experiments, mostly for small molecules on silicon and metals, r²SCAN+rVV10's energy from the gas was off by 0.38 eV on average (70% of their mean size), and too low in 16. Against seven measured activation energies of eliminations from silanes, halodisilanes and germanes in the gas, r²SCAN+rVV10 with zero-point terms was off by 0.18 eV on average (8%), and missed our mark on the changes between like reactions (0.28 eV off, or about 100% of their mean size). On those molecules ωB97M-V (7%) and CCSD(T) (5%) met our marks. The highest step of one atom's removal didn't predict the measured activation energies of eight whole etches of Si and SiO₂, and missed our mark. Three of those, all by halogens or their atoms, had a stage for which no path to a stable product was found, and the other five were off by 0.8 eV on average (about 80%). RPBE has no dispersion term, so can put a state that dispersion binds, as it does a large adsorbed molecule, far too high. The methods' agreement is therefore also counted without it."}, {"for": ["Cl"], "about": "Plane-wave PAW DFT on slabs in the DFT code, with no zero-point terms. A learned potential proposed the structures, r²SCAN+rVV10 converged them, and any other method is a single point on those. Where 17 saddles from the same search were set against experiments, mostly for small molecules on silicon and metals, r²SCAN+rVV10's energy from the gas was off by 0.38 eV on average (70% of their mean size), and too low in 16. Against seven measured activation energies of eliminations from silanes, halodisilanes and germanes in the gas, r²SCAN+rVV10 with zero-point terms was off by 0.18 eV on average (8%), and missed our mark on the changes between like reactions (0.28 eV off, or about 100% of their mean size). On those molecules ωB97M-V (7%) and CCSD(T) (5%) met our marks. The highest step of one atom's removal didn't predict the measured activation energies of eight whole etches of Si and SiO₂, and missed our mark. Three of those, all by halogens or their atoms, had a stage for which no path to a stable product was found, and the other five were off by 0.8 eV on average (about 80%). RPBE has no dispersion term, so can put a state that dispersion binds, as it does a large adsorbed molecule, far too high. The methods' agreement is therefore also counted without it. A value “on a cluster” is a hybrid's on the slab, corrected to the named method on a cluster that is cut from it, and so isn't independent of that hybrid's."}], "members": [{"member": "F", "note": "Its own record lists a doubt. A search for the etchant's first reaction there has a record of its own. It's to the lowest product found. The first search's product gives -6.99 eV in r²SCAN+rVV10.", "r²SCAN+rVV10": -7.27, "HSE06-D3(BJ)": -6.93, "rev-vdW-DF2": -6.84, "RPBE": -6.17, "ωB97M-V": -7.32}, {"member": "Cl", "note": "Its own record lists a doubt. Its layer is crowded, and the value includes that strain or its relief.", "r²SCAN+rVV10": -2.46, "CCSD(T) on a cluster": -2.48, "HSE06-D3(BJ)": -2.34, "rev-vdW-DF2": -2.19, "RPBE": -1.11, "ωB97M-V": -2.62}], "agreement": {"margin": 0.03, "all methods but RPBE and CCSD(T) on a cluster": {"on_each_member's_sign": {"agree": 2, "disagree": 0}, "on_each_pair's_order": {"agree": 1, "disagree": 0}}, "all methods": {"on_each_member's_sign": {"agree": 2, "disagree": 0}, "on_each_pair's_order": {"agree": 1, "disagree": 0}}, "HSE06-D3(BJ) against r²SCAN+rVV10": {"on_each_member's_sign": {"agree": 2, "disagree": 0}, "on_each_pair's_order": {"agree": 1, "disagree": 0}, "mean_difference": 0.23, "mean_absolute_difference_as_percent_of_the_mean_size": 4.7, "mean_absolute_difference_in_changes_between_members_as_percent_of_their_mean_size": 4.6}, "rev-vdW-DF2 against r²SCAN+rVV10": {"on_each_member's_sign": {"agree": 2, "disagree": 0}, "on_each_pair's_order": {"agree": 1, "disagree": 0}, "mean_difference": 0.35, "mean_absolute_difference_as_percent_of_the_mean_size": 7.2, "mean_absolute_difference_in_changes_between_members_as_percent_of_their_mean_size": 3.3}, "ωB97M-V against r²SCAN+rVV10": {"on_each_member's_sign": {"agree": 2, "disagree": 0}, "on_each_pair's_order": {"agree": 1, "disagree": 0}, "mean_difference": -0.105, "mean_absolute_difference_as_percent_of_the_mean_size": 2.2, "mean_absolute_difference_in_changes_between_members_as_percent_of_their_mean_size": 2.3}, "RPBE against r²SCAN+rVV10": {"on_each_member's_sign": {"agree": 2, "disagree": 0}, "on_each_pair's_order": {"agree": 1, "disagree": 0}, "mean_difference": 1.22, "mean_absolute_difference_as_percent_of_the_mean_size": 25.2, "mean_absolute_difference_in_changes_between_members_as_percent_of_their_mean_size": 5.2}}}]}